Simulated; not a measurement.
{"formula": "Au4InGa2", "space_group": "R-3m", "property": "orbital make-up of the electronic states", "method": {"name": "r²SCAN, with Löwdin's projections of the states", "program": "our DFT code", "known_error": "In our tests on 61 crystals, our DFT code and VASP agreed within 0.05 eV on a centre and 1 point on a share nine times in ten, but another choice of orbitals often changes a share by 10 to 60% of itself, and typically moves a centre by 0.1 eV, or by 0.3 for an early metal's d and 0.7 for a metal's p."}, "notes": ["Our DFT code projects the states on free atoms' orbitals, made orthogonal by Löwdin's method, and our own script averages over energy, so counts and shares are approximate.", "A shell's centre is the mean energy of the middle 80% of its filled states, over all its element's atoms, and its marks are the means around their 10% and 90% points. Its count includes its share of the bonds, so a formally empty shell has one too.", "Energies are from the Fermi level, and states are counted down to −12 eV, or −17 for In 5s, In 5p, Ga 4s and Ga 4p. A shell may have gaps between its marks, so its centre is a mean and needn't be a level. Weight in a distant band can pull a mark far out, and the centre too.", "Densities of states are of both spins, and are converged to about 5%, except beside narrow peaks and in dips. Those at the Fermi level are averaged over about 0.1 eV, so beside a steep edge they take in its tail.", "The rest of the states lies in shells that aren't named, such as most elements' outer s, or in no orbital, as between the atoms. Most metals' empty p shells aren't projected on, so their neighbours' counts and shares take in part of that weight.", "These states are calculated without spin–orbit coupling, which would split Au 5d and In 5p."], "values": {"filled_shells": {"Au 5d": {"electrons_per_atom": 9.6, "centre_eV": -4.82, "lower_mark_eV": -6.4, "upper_mark_eV": -3.3}, "In 5s": {"electrons_per_atom": 1.4, "centre_eV": -5.7, "lower_mark_eV": -8.1, "upper_mark_eV": -1.3}, "In 5p": {"electrons_per_atom": 2.1, "centre_eV": -3.43, "lower_mark_eV": -6.8, "upper_mark_eV": -0.4}, "Ga 4s": {"electrons_per_atom": 1.4, "centre_eV": -6.2, "lower_mark_eV": -9.4, "upper_mark_eV": -1.0}, "Ga 4p": {"electrons_per_atom": 2.0, "centre_eV": -3.94, "lower_mark_eV": -7.8, "upper_mark_eV": -0.5}}, "states_at_the_fermi_level_per_eV_per_atom": 0.33, "mean_states_per_eV_per_atom_in_ranges_from_the_fermi_level": {"−1.5 to 0 eV": 0.34, "−0.3 to 0 eV": 0.36, "0 to 0.3 eV": 0.37, "0 to 1.5 eV": 0.34}, "shares_at_the_fermi_level_percent": {"Ga 4p": 34, "In 5p": 20, "Au 5d": 16, "Ga 4s": 10, "In 5s": 5, "the rest": 16}, "states_at_the_fermi_level_per_eV_per_atom_of_its_element": {"Au 5d": 0.092, "In 5s": 0.11, "In 5p": 0.46, "Ga 4s": 0.12, "Ga 4p": 0.39}}, "structure": {"cell": {"a": 4.247, "c": 27.454}, "sites": [["Au", "6c", 0, 0, 0.1056], ["Au", "6c", 0, 0, 0.3863], ["In", "3a", 0, 0, 0], ["Ga", "6c", 0, 0, 0.2015]], "relaxed_in": "r²SCAN", "starting_structure": "a calculated one from the Alexandria database"}, "ground_state": {"method": "r²SCAN", "program": "our DFT code", "energy_above_hull_meV_per_atom": 71, "magnetic_order": "none"}, "notes_on_the_results": {"notes": ["Within 1.5 eV of the Fermi level the density of states, per eV and atom and averaged over about 0.1 eV, is highest (0.41) at −0.35 eV. Within 1.5 eV of the Fermi level it is lowest (0.27) at the upper end of that range."]}, "run_times": {"this_property": ["Our DFT code, r²SCAN single point with density of states (7 atoms, 10×10×10 k-mesh, 18×18×18 k-mesh for the density of states): 29 s on 16 vCPUs (AMD EPYC)."]}}